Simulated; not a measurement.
{"formula": "C10H6AgNO2", "space_group": "C2/c", "property": "relaxed structure and formation energy", "method": {"name": "r²SCAN+rVV10", "program": "dft", "known_error": "On molecular and organic crystals with hydrogen in our tests, none with a Hubbard U, it put 14 formation energies 0.1 eV per atom below their measured enthalpies, and made volumes 5% too small, on average. Its competing phases and elements may have used any of our builds. Put on one zero, their energies agreed within 0.13 meV per atom in nine of ten, but about one magnetic run in fifty ended in another state."}, "notes": ["The hull is built from a list of measured and predicted phases of these elements, in the same method. Most of those were relaxed by a learned potential and then loosely by DFT, which in a few left the potential's cell as it was.", "In our tests the cohesive energies of 22 transition metals missed by 0.4 eV per atom on average, and a compound carries its elements' errors in proportion.", "The formation energy leaves out zero-point energy, which matters with so much hydrogen.", "An organic compound can lie far above the hull and still keep, since its bonds change only over high barriers.", "The groups are judged by their atoms' distances, and leave out bonds to metals.", "A label such as C1 counts that element's sites, in the structure's order.", "The formation energy is relative to fcc Ag, graphite, O₂ molecules, N₂ molecules and H₂ molecules.", "Our list of phases has no other structure of this formula, so none was compared.", "r²SCAN+rVV10 puts Cu's and Ag's filled d levels too high, so such a compound's gap is typically 0.6 to 1.1 eV too narrow, and can close."], "structure": {"cell": {"a": 12.835, "b": 14.224, "c": 9.108, "beta": 106.2}, "sites": [["Ag", "8f", 0.0201, 0.0875, 0.4413], ["C", "8f", 0.0336, 0.3, 0.5381], ["C", "8f", 0.0609, 0.3946, 0.5722], ["C", "8f", 0.1296, 0.4382, 0.5028], ["C", "8f", 0.141, 0.0792, 0.8514], ["C", "8f", 0.1414, 0.2904, 0.3741], ["C", "8f", 0.1721, 0.3867, 0.4009], ["C", "8f", 0.1853, 0.2376, 0.2743], ["C", "8f", 0.2151, 0.1253, 0.7714], ["C", "8f", 0.245, 0.221, 0.7965], ["C", "8f", 0.244, 0.4271, 0.3271], ["O", "8f", 0.1063, 0.1291, 0.942], ["O", "8f", 0.1214, 0.007, 0.324], ["N", "8f", 0.0714, 0.2491, 0.4429], ["H", "8f", 0.0219, 0.2639, 0.9101], ["H", "8f", 0.0271, 0.4322, 0.6516], ["H", "8f", 0.1523, 0.5112, 0.5257], ["H", "8f", 0.1633, 0.1639, 0.256], ["H", "8f", 0.2118, 0.2617, 0.8734], ["H", "8f", 0.2331, -0.0005, 0.6533]], "relaxed_in": "r²SCAN+rVV10", "before_relaxation": {"source": "a measured one from the Crystallography Open Database", "space_group": "C2/c", "cell": {"a": 13.001, "b": 14.39, "c": 9.343, "beta": 103.45}, "sites": [["Ag", "8f", 0.0209, 0.0897, 0.4394], ["C", "8f", 0.0342, 0.2997, 0.538], ["C", "8f", 0.061, 0.3922, 0.5724], ["C", "8f", 0.1294, 0.4365, 0.504], ["C", "8f", 0.1398, 0.0766, 0.851], ["C", "8f", 0.1432, 0.292, 0.3748], ["C", "8f", 0.1726, 0.3863, 0.4018], ["C", "8f", 0.1875, 0.2409, 0.2748], ["C", "8f", 0.2145, 0.1234, 0.7705], ["C", "8f", 0.2435, 0.2176, 0.7955], ["C", "8f", 0.2445, 0.4275, 0.3277], ["O", "8f", 0.1053, 0.1255, 0.9404], ["O", "8f", 0.1202, 0.0076, 0.3242], ["N", "8f", 0.0731, 0.2496, 0.4436], ["H", "8f", 0.0138, 0.2714, 0.916], ["H", "8f", 0.0325, 0.4235, 0.6412], ["H", "8f", 0.1471, 0.4985, 0.5243], ["H", "8f", 0.1695, 0.1787, 0.2566], ["H", "8f", 0.215, 0.2522, 0.861], ["H", "8f", 0.236, 0.0107, 0.6544]]}}, "values": {"formation_energy_eV_per_atom": -0.15, "energy_above_hull_meV_per_atom": 230, "cohesive_energy_eV_per_atom": 5.39, "band_gap_eV": 1.78, "gap_is_direct": false, "least_direct_gap_eV": 1.81, "density_g_per_cm3": 2.33, "volume_Å3_per_atom": 9.98, "magnetic_order": "none", "covalent_groups_of_non_metals_per_formula_unit": {"C10H6NO2": 1}, "dimensions_of_bonding": 2, "is_polar": false, "nearest_neighbours_Å": {"C–H": 1.08, "C–O": 1.26, "C–N": 1.32, "C–C": 1.37, "Ag–O": 2.22}, "neighbours": {"Ag": "3 O (1 at 2.22, 1 at 2.25 and 1 at 2.83 Å), 1 N at 2.39 Å and 1 Ag at 2.81 Å [AgO₃N, with angles of 73 to 164°; 1 more O at 3.27 Å]", "C1": "1 H at 1.09 Å, 1 N at 1.32 Å and 1 C at 1.40 Å (N–C–C 124°)", "C2, C3, C7, C9 and C10": "1 H at 1.08 to 1.09 Å and 2 C at 1.37 to 1.42 Å (C–C–C 119 to 121°)", "C4": "2 O at 1.26 Å (126° apart) and 1 C at 1.50 Å", "C5": "1 N at 1.36 Å and 2 C at 1.41 and 1.43 Å", "C6 and C8": "3 C at 1.38 to 1.50 Å", "O1": "1 C at 1.26 Å and 1 Ag at 2.25 Å (C–O–Ag 126°)", "O2": "1 C at 1.26 Å and 2 Ag at 2.22 and 2.83 Å", "N": "2 C at 1.32 and 1.36 Å (118° apart) and 1 Ag at 2.39 Å", "H1, H2, H3, H4, H5 and H6": "1 C at 1.08 to 1.09 Å"}, "shortest_distances_of_other_pairs_Å": {"Ag–C": 3.07}, "lowest_mixture_of_other_formulas": [{"formula": "C", "share_of_atoms": 0.487}, {"formula": "(NH4)2CO3·H2O", "space_group": "Pnma", "share_of_atoms": 0.212, "formation_energy_eV_per_atom": -0.855, "structure_is_from": "OQMD"}, {"formula": "NH3·H2O", "space_group": "Pbca", "share_of_atoms": 0.175, "formation_energy_eV_per_atom": -0.675}, {"formula": "H2O", "space_group": "R-3", "share_of_atoms": 0.075, "formation_energy_eV_per_atom": -1.067, "structure_is_from": "the Materials Project"}, {"formula": "Ag", "share_of_atoms": 0.05}], "energy_above_that_mixture_meV_per_atom": 230}, "measured": ["Measured at 294 K: a = 13.001 Å, b = 14.390 Å, c = 9.343 Å and β = 103.45° (Yeh et al., Acta Crystallographica E, 2012; COD 2235315). The relaxed volume is 6.1% smaller. In the measured cell, the relaxed fractional coordinates put every atom but H within 0.06 Å of its measured place, and every H within 0.23 Å. A measured place of H is often rough, above all where it was found with X-rays, which hardly see H and put it too near the atom that it is bonded to."], "notes_on_the_results": {"notes": ["DFT reaches this structure both by itself and after a learned potential has taken the relaxation's first steps. No distortion of lower symmetry was looked for, except any that an order of spins or orbitals brings, so the crystal may be unstable against one.", "Its volume ends 6% smaller than in the measured structure from which it began. The calculation leaves out thermal and zero-point expansion.", "Through its 3 O and 1 N, Ag shares an edge with 1 Ag. That count leaves out C.", "The strongest bonds, judged by their lengths, form layers, and the shortest contact between those is H–H at 2.10 Å. Between atoms other than H it is Ag–O at 2.83 Å.", "No moments survive from a start with parallel spins.", "The band gap is indirect, from the zone-boundary point k = (0, 1, 0) to Γ. The least direct gap lies at Γ. Here k is in the reciprocal axes of the conventional cell."]}, "run_times": {"relaxation_and_ground_state": ["The learned potential PET-MAD, first guess at the structure, which DFT may not use (80 atoms): 57 s on 4 vCPUs (AMD EPYC).", "r²SCAN+rVV10 single point, 2 runs (80 atoms, 12 k-points, spin-polarised): 14 to 18 s each on 16 vCPUs (AMD EPYC).", "r²SCAN+rVV10 relaxation, 5 runs (80 atoms): from 8 s (12 k-points, 2 steps) to 36 s (12 k-points, 12 steps) on 16 vCPUs (AMD EPYC), summing to 2.0 min.", "r²SCAN+rVV10 single point with band energies, 2 runs (80 atoms, 12 k-points): 21 s (bands at 20 k-points) and 38 s (bands at 58 k-points) on 16 vCPUs (AMD EPYC).", "Together these used 60 vCPU-minutes."]}}